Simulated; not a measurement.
{"formula": "TbPd2Sn", "space_group": "Fm-3m", "property": "orbital make-up of the electronic states", "method": {"name": "r²SCAN, with Löwdin's projections of the states", "program": "our DFT code", "known_error": "In our tests on 61 crystals, our DFT code and VASP agreed within 0.05 eV on a centre and 1 point on a share nine times in ten, but another choice of orbitals often changes a share by 10 to 60% of itself, and typically moves a centre by 0.1 eV, or by 0.3 for an early metal's d and 0.7 for a metal's p."}, "notes": ["Our DFT code projects the states on free atoms' orbitals, made orthogonal by Löwdin's method, and our own script averages over energy, so counts and shares are approximate.", "A shell's centre is the mean energy of the middle 80% of its filled states, over all its element's atoms, and its marks are the means around their 10% and 90% points. Its count includes its share of the bonds, so a formally empty shell has one too.", "Energies are from the Fermi level, and states are counted down to −12 eV, or −17 for Tb 5d, Sn 5s and Sn 5p. A shell may have gaps between its marks, so its centre is a mean and needn't be a level. Weight in a distant band can pull a mark far out, and the centre too.", "Densities of states are of both spins, and are converged to about 5%, except beside narrow peaks and in dips. Those at the Fermi level are averaged over about 0.1 eV, so beside a steep edge they take in its tail.", "The rest of the states lies in shells that aren't named, such as most elements' outer s, or in no orbital, as between the atoms. Most metals' empty p shells aren't projected on, so their neighbours' counts and shares take in part of that weight.", "The d shell of Tb is wide enough to take in part of the neighbours' states, so its weight in the filled states and at the Fermi level can be too high.", "These states are calculated without spin–orbit coupling, which would split Sn 5p.", "The remaining notes are on the crystal's structure and ground state.", "A real form can lie above another if it is made at high pressure or temperature. DFT can also misrank two forms, as r²SCAN puts rutile above anatase, and hcp Co above bcc.", "Tb is calculated as trivalent, with its 4f electrons held in the core, so their moment and levels are left out. Its PAW file is pslibrary's, regenerated with an added f projector that was set by agreement with VASP.", "The ground state's values with spin–orbit coupling are our DFT code's without it, plus the changes that VASP finds in r²SCAN, since our DFT code can't add it with our PAW files that hold 4f electrons in the core."], "caution": "The crystal's structure or ground state is in some doubt; see the notes after the results.", "structure": {"cell": {"a": 6.756}, "sites": [["Tb", "4a", 0, 0, 0], ["Pd", "8c", 0.25, 0.25, 0.25], ["Sn", "4b", 0.5, 0.5, 0.5]], "relaxed_in": "r²SCAN", "starting_structure": "a measured one from the Crystallography Open Database"}, "values": {"filled_shells": {"Tb 5d": {"electrons_per_atom": 2.1, "centre_eV": -2.91, "lower_mark_eV": -6.3, "upper_mark_eV": -0.4}, "Pd 4d": {"electrons_per_atom": 9.3, "centre_eV": -3.22, "lower_mark_eV": -4.4, "upper_mark_eV": -1.9}, "Sn 5s": {"electrons_per_atom": 1.3, "centre_eV": -7.87, "lower_mark_eV": -8.9, "upper_mark_eV": -2.4}, "Sn 5p": {"electrons_per_atom": 2.9, "centre_eV": -3.03, "lower_mark_eV": -5.1, "upper_mark_eV": -0.5}}, "states_at_the_fermi_level_per_eV_per_atom": 0.48, "mean_states_per_eV_per_atom_in_ranges_from_the_fermi_level": {"−1.5 to 0 eV": 0.55, "−0.3 to 0 eV": 0.48, "0 to 0.3 eV": 0.47, "0 to 1.5 eV": 0.31}, "shares_at_the_fermi_level_percent": {"Pd 4d": 31, "Sn 5p": 30, "Tb 5d": 29, "Sn 5s": 2, "the rest": 7}, "states_at_the_fermi_level_per_eV_per_atom_of_its_element": {"Tb 5d": 0.56, "Pd 4d": 0.3, "Sn 5s": 0.031, "Sn 5p": 0.59}}, "ground_state": {"method": "r²SCAN", "program": "our DFT code", "energy_above_hull_meV_per_atom": 22, "magnetic_order_without_4f_moments": "none"}, "notes_on_the_results": {"notes": ["Within 1.5 eV of the Fermi level the density of states, per eV and atom and averaged over about 0.1 eV, is highest (1.02) at −1.05 eV. It stays above half of that from −1.18 to −0.38 eV. Within 1.5 eV of the Fermi level it is lowest (0.15) at −1.35 eV.", "The remaining notes are on the crystal's structure and ground state.", "The crystal lies 22 meV per atom above another structure of this formula, one built by analogy with a form of TbPt₂Sn, in space group P6_3/mmc."]}, "run_times": {"this_property": ["Our DFT code, r²SCAN single point with density of states (4 atoms, 9×9×9 k-mesh, 17×17×17 k-mesh for the density of states): 11 s on 4 vCPUs (AMD EPYC)."]}}